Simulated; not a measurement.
{"formula": "TaNbRhIr", "space_group": "I-4m2", "property": "electric field gradients and quadrupole couplings", "method": {"name": "r²SCAN", "program": "dft", "known_error": "These runs use's own PAW data, which differ from the ground state's."}, "notes": ["The gradients are for atoms at rest. Vzz is the tensor's principal value of largest size. A coupling is the size of eQVzz/h, for the isotope's tabulated quadrupole moment Q (Stone, IAEA, INDC(NDS)-0833, 2021).", "Spin–orbit coupling is left out, which can move the gradients at and beside Ta and Ir. In our tests it moved some heavy elements' by next to nothing, and Bi's in Bi₂Se₃ by over half."], "caution": "Some of these results are doubtful; see the notes after them.", "structure": {"cell": {"a": 4.049, "c": 7.672}, "sites": [["Ta", "2a", 0, 0, 0], ["Nb", "2b", 0, 0, 0.5], ["Rh", "2c", 0, 0.5, 0.25], ["Ir", "2d", 0, 0.5, 0.75]], "relaxed_in": "r²SCAN", "starting_structure": "a calculated one from the Alexandria database"}, "values": {"sites": {"Ta": {"Vzz_1e21_V_per_m2": -1.78, "asymmetry": 0.0, "isotope": "181Ta", "quadrupole_coupling_size_MHz": 136, "highest_NQR_line_MHz": 29.2}, "Nb": {"Vzz_1e21_V_per_m2": 0.36, "asymmetry": 0.0, "isotope": "93Nb", "quadrupole_coupling_size_MHz": 2.77, "highest_NQR_line_MHz": 0.461}, "Rh": {"Vzz_1e21_V_per_m2": 3.54, "asymmetry": 0.0}, "Ir": {"Vzz_1e21_V_per_m2": 0.86, "asymmetry": 0.0, "Vzz_axis": "along c", "isotope": "191Ir", "quadrupole_coupling_size_MHz": 16.9, "highest_NQR_line_MHz": 8.47}}}, "ground_state": {"method": "r²SCAN", "program": "dft", "energy_above_hull_meV_per_atom": 39, "magnetic_order": "none"}, "notes_on_the_results": {"notes": ["At Ir, a coarser mesh of k-points changes the gradient by 8%.", "By Löwdin's projections in the DFT code, Ir's d orbitals hold 7.89 electrons, and dxy + dx²−y² − (dxz + dyz)/2 − dz² is +0.05, with z along the axis of Vzz. These counts move charge from anions to cations, so they compare only between sites with like neighbours, and to about 0.03 electron. A positive imbalance makes Vzz more positive, but uneven p orbitals, which aren't counted, often outweigh it.", "The gradient at Ir is less sure than the known error says.", "At Ta, Nb and Rh, a coarser mesh of k-points may change the gradient by up to a quarter, or by 0.04 × 10²¹ V/m² where it is small."]}, "run_times": {"this_property": ["r²SCAN single point with electric field gradients (4 atoms, 16,000 k-points): 2.1 min on 4 vCPUs (Intel Xeon).", "r²SCAN single point with electric field gradients on a coarser k-mesh as a check (4 atoms, 6,400 k-points): 62 s on 4 vCPUs (Intel Xeon).", "r²SCAN single point (4 atoms, 3,456 k-points): 38 s on 4 vCPUs (Intel Xeon).", "Together these used 15 vCPU-minutes."]}}